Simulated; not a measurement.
{"formula": "CoPt3", "space_group": "P6_3/mmc", "property": "relaxed structure and formation energy", "method": {"name": "r²SCAN", "program": "our DFT code", "known_error": "On magnetic metals in our tests, it missed measured formation enthalpies by 0.08 eV per atom and volumes by 2% on average. Its competing phases and elements may have used any of our builds. Put on one zero, their energies agreed within 0.13 meV per atom in nine of ten, but about one magnetic run in fifty ended in another state."}, "notes": ["A learned potential took the relaxation's first steps, and DFT finished it. No distortion of lower symmetry was looked for, except any that an order of spins or orbitals brings, so the crystal may be unstable against one.", "The values with spin–orbit coupling rest on a further run, with no atom moved and the spins started along c. All the others leave it out. In our tests on six compounds, our DFT code and VASP differed by 0.01 eV per atom on average in the coupling's effect on the formation energy.", "The hull is built from a list of measured and predicted phases of these elements, in the same method. Most of those were relaxed by a learned potential and then loosely by DFT, which in a few left the potential's cell as it was.", "In our tests the cohesive energies of 22 transition metals missed by 0.4 eV per atom on average, and a compound carries its elements' errors in proportion.", "The states at the Fermi level are averaged over about 0.1 eV.", "The formation energy is relative to ferromagnetic fcc Co (lower in r²SCAN than its usual form) and fcc Pt.", "r²SCAN puts the magnetic metals Cr, Fe and Co too low in energy beside many of their compounds, so one that has been made can seem unstable, most of all where that element is among its competing phases. In our tests, the formation energies of CoSb, Co₂P, Zr₂Co, HfCo₂, FeGe, FeSi and Cr₃Si lay about 0.1 to 0.2 eV per atom above measured ones, but those of Pt's alloys with Cr or Fe (CrPt₃, FePt, FePt₃ and Fe₃Pt) lay about as far below.", "r²SCAN can give a metal moments that are too large, or that the real one lacks, and can choose the wrong order."], "caution": "Some of these results are doubtful; see the notes after them.", "structure": {"cell": {"a": 5.466, "c": 4.493}, "sites": [["Co", "2c", "1/3", "2/3", 0.25], ["Pt", "6h", 0.8317, 0.6634, 0.25]], "relaxed_in": "r²SCAN", "before_relaxation": {"source": "a calculated one from the Open Quantum Materials Database", "space_group": "P6_3/mmc", "cell": {"a": 5.493, "c": 4.508}, "sites": [["Co", "2c", "1/3", "2/3", 0.25], ["Pt", "6h", 0.8312, 0.6624, 0.25]]}}, "values": {"formation_energy_eV_per_atom": -0.051, "energy_above_hull_meV_per_atom": 83, "cohesive_energy_eV_per_atom": 5.49, "band_gap_eV": 0.0, "states_at_fermi_level_per_eV_per_atom": 1.13, "unenhanced_sommerfeld_coefficient_mJ_per_K2_per_mol_of_atoms": 2.67, "density_g_per_cm3": 18.4, "volume_Å3_per_atom": 14.53, "magnetic_order": "ferromagnetic", "kind_of_order_is_decided_in_this_method": false, "net_moment_μB_per_formula_unit": 3.25, "formation_energy_with_spin_orbit_eV_per_atom": -0.039, "band_gap_with_spin_orbit_eV": 0.0, "states_at_fermi_level_with_spin_orbit_per_eV_per_atom": 1.1, "dimensions_of_bonding": 3, "is_polar": false, "nearest_neighbours_Å": {"Pt–Pt": 2.71, "Co–Pt": 2.73}, "neighbours": {"Co": "12 Pt (6 at 2.73 and 6 at 2.74 Å) [anticuboctahedron]", "Pt": "8 Pt (2 at 2.71, 4 at 2.75 and 2 at 2.76 Å) and 4 Co (2 at 2.73 and 2 at 2.74 Å) [anticuboctahedron]"}, "shortest_distances_of_other_pairs_Å": {"Co–Co": 3.87}, "lowest_mixture_of_other_formulas": [{"formula": "Co2Pt7", "space_group": "Fmmm", "share_of_atoms": 0.75, "formation_energy_eV_per_atom": -0.123, "structure_is_by_analogy": true}, {"formula": "CoPt2", "space_group": "I4/mmm", "share_of_atoms": 0.25, "formation_energy_eV_per_atom": -0.152, "structure_is_from": "Alexandria"}], "energy_above_that_mixture_meV_per_atom": 79}, "measured": ["Measured on Co0.25Pt0.75 (Pm-3m): saturation moment per atom 0.61 μB.", "Measured on Co0.25Pt0.75 (Pm-3m): saturation moment per atom 0.7 μB.", "Measured on CoPt3 (Pm-3m): volume 14.06 Å³/atom (diffraction)."], "notes_on_the_results": {"notes": ["The crystal lies 83 meV per atom above another structure of this formula, a measured one (COD 1524398) in space group Pm-3m. That structure has a formation energy of −0.134 eV per atom and 14.5 Å³ per atom, and is listed with 4 atoms in its primitive cell. On its own mesh of k-points, that structure's gap is zero in r²SCAN.", "The magnetic order is undecided, since the lowest states are too close to rank with confidence.", "A distortion to a lower symmetry strains the crystal by up to 0.3% and shifts atoms by up to 0.02 Å, which is averaged out in the structure that is given."]}, "run_times": {"relaxation_and_ground_state": ["The learned potential PET-OMat, first guess at the structure, which DFT may not use (8 atoms): 10 s on 4 vCPUs (Intel Xeon).", "Our DFT code, r²SCAN single point, 8 runs (8 atoms, spin-polarised): from 22 s (5×5×5 k-mesh) to 2.0 min (891 k-points) on 4 vCPUs (Intel Xeon), summing to 9.6 min.", "Our DFT code, r²SCAN relaxation, 2 runs (8 atoms, spin-polarised, 7 steps): 91 s (891 k-points) and 1.8 min (441 k-points) on 16 vCPUs (Intel Xeon).", "Our DFT code, r²SCAN single point (8 atoms, 441 k-points, light settings): 13 s on 4 vCPUs (Intel Xeon).", "Our DFT code, r²SCAN single point, 12 runs (spin-polarised): from 26 s (16 atoms, 245 k-points, light settings) to 1.7 min (16 atoms, 600 k-points) on 16 vCPUs (Intel Xeon), summing to 11 min.", "Our DFT code, r²SCAN relaxation, 6 runs (16 atoms, spin-polarised): from 32 s (180 k-points, 5 steps) to 1.9 min (600 k-points, 4 steps) on 16 vCPUs (Intel Xeon), summing to 7.9 min.", "Our DFT code, r²SCAN single point with band energies (8 atoms, 768 k-points, bands at 311 k-points, spin-polarised): 46 s on 16 vCPUs (Intel Xeon).", "Our DFT code, r²SCAN single point with density of states (8 atoms, 189 k-points, 1,512-point k-mesh for the density of states, spin-polarised): 22 s on 16 vCPUs (Intel Xeon).", "Our DFT code, r²SCAN+SOC single point with density of states (8 atoms, 189 k-points, 1,512-point k-mesh for the density of states): 60 s on 16 vCPUs (Intel Xeon).", "Together these used 7.2 vCPU-hours."]}}